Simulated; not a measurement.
{"formula": "Rb3ScAs2", "space_group": "Ibam", "property": "refractive index and optical absorption", "method": {"name": "r²SCAN+rVV10 by independent particles, moved to HSE06's gap, without excitons, local fields, phonons or spin–orbit coupling", "program": "dft", "known_error": "In our tests on 54 crystals with direct gaps over 1.2 eV, it missed the refractive index measured below the gap by 3% on average, while Abbe numbers were about a quarter too high, and absorption near the edge was often only half the measured."}, "notes": ["The onsets share the error of HSE06's gap. In our tests on 150 semiconductors to which it gave 1 to 4 eV, HSE06 missed the measured gap by 0.3 eV on average, and was up to about 1 eV too narrow in ionic ones."], "caution": "Some of these results are doubtful; see the notes after them.", "structure": {"cell": {"a": 8.175, "b": 15.243, "c": 6.983}, "sites": [["Rb", "4a", 0, 0, 0.25], ["Rb", "8j", 0.2161, 0.3145, 0], ["Sc", "4b", 0.5, 0, 0.25], ["As", "8j", 0.1802, 0.5924, 0]], "relaxed_in": "r²SCAN+rVV10", "starting_structure": "a guess, made by putting other elements into another crystal's structure, and relaxing or resizing it with learned potentials"}, "values": {"refractive_index_at_long_wavelengths": 2.38, "electronic_permittivity": 5.67, "refractive_index_at_589_nm": 3.0, "refractive_index_at_589_nm_by_polarisation": {"along a": 2.91, "along b": 2.83, "along c": 3.25}, "birefringence_at_long_wavelengths": 0.146, "birefringence_at_589_nm": 0.421, "abbe_number": null, "onset_of_direct_absorption_at_1_per_μm_eV": 2.03, "onset_above_band_gap_eV": 0.76, "onset_of_direct_absorption_at_10_per_μm_eV": 2.38, "direct_absorption_at_589_nm_per_μm": 3.0, "efficiency_of_an_ideal_solar_cell_0.5_μm_thick_by_direct_absorption_percent": 12.6}, "ground_state": {"method": "r²SCAN+rVV10", "program": "dft", "energy_above_hull_meV_per_atom": 0, "magnetic_order": "none"}, "notes_on_the_results": {"notes": ["Every transition is moved up by 0.30 eV, which makes the least direct gap 1.27 eV, as in HSE06. That is also its band gap.", "The transition across r²SCAN+rVV10's least direct gap, at Γ, is forbidden or nearly so: its Kane energy 2|p|²/m is under 0.01 eV. The first transition at that point whose mean Kane energy is 1 eV or more lies 0.75 eV higher.", "Direct absorption that is under 1 per μm, but can still matter in a thick piece, begins at the least direct gap of 1.27 eV.", "Some polarisation reaches 1 per μm at 2.00 eV, and at 2.10 eV all of them do, a spread of 0.09 eV. By axis, it is first reached at 2.07 eV along a, 2.10 eV along b and 2.00 eV along c.", "Up to 8 eV, the mean ε₂, smoothed by 0.1 eV, has peaks of 7.1 at 2.8 eV, 7.5 at 3.8 eV and 4.6 at 6.0 eV.", "Light of 589 nm lies above the direct gap, so the index there is the real part of a complex one, which we haven't tested and which can change fast with the wavelength. The mean index rises by 0.5367 from 656 to 486 nm, for an Abbe number of 3.7, which doesn't count, since the crystal absorbs at or near those wavelengths.", "Sunlight (AM1.5G) offers 36.6 mA/cm² above the band gap of 1.27 eV, of which a film 500 nm thick on a mirror, with no reflection at its front, absorbs 14.4. With only the radiative loss of a perfect absorber with that gap, a film's efficiency would be 12.6%.", "The remaining notes are on the crystal's structure and ground state.", "At its size, the gap in r²SCAN+rVV10 is typically 20 to 40% too narrow, by our tests, and can be under half the real one."]}, "run_times": {"this_property": ["HSE06 single point with band energies (12 atoms, 32 k-points, bands at 2 k-points): 19 s on 16 vCPUs (AMD EPYC).", "r²SCAN+rVV10 single point with independent-particle optics (12 atoms, 75 k-points, 152 bands, k·p interpolation between the k-points): 2.0 min on 4 vCPUs (Intel Xeon).", "r²SCAN+rVV10 single point with independent-particle optics (12 atoms, 75 k-points, 1 k-point for the optics, 31 empty bands): 36 s on 4 vCPUs (AMD EPYC).", "Together these used 15 vCPU-minutes."]}}